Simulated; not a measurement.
{"formula": "LaGaAl2", "space_group": "Ama2", "property": "orbital make-up of the electronic states", "method": {"name": "r²SCAN, with Löwdin's projections of the states", "program": "our DFT code", "known_error": "In our tests on 61 crystals, our DFT code and VASP agreed within 0.05 eV on a centre and 1 point on a share nine times in ten, but another choice of orbitals often changes a share by 10 to 60% of itself, and typically moves a centre by 0.1 eV, or by 0.3 for an early metal's d and 0.7 for a metal's p."}, "notes": ["Our DFT code projects the states on free atoms' orbitals, made orthogonal by Löwdin's method, and our own script averages over energy, so counts and shares are approximate.", "A shell's centre is the mean energy of the middle 80% of its filled states, over all its element's atoms, and its marks are the means around their 10% and 90% points. Its count includes its share of the bonds, so a formally empty shell has one too.", "Energies are from the Fermi level, and states are counted down to −12 eV, or −17 for La 5d, Ga 4s, Ga 4p and Al 3p. A shell may have gaps between its marks, so its centre is a mean and needn't be a level. Weight in a distant band can pull a mark far out, and the centre too.", "Densities of states are of both spins, and are converged to about 5%, except beside narrow peaks and in dips. Those at the Fermi level are averaged over about 0.1 eV, so beside a steep edge they take in its tail.", "The rest of the states lies in shells that aren't named, such as most elements' outer s, or in no orbital, as between the atoms. Most metals' empty p shells aren't projected on, so their neighbours' counts and shares take in part of that weight.", "The d shell of La is wide enough to take in part of the neighbours' states, so its weight in the filled states and at the Fermi level can be too high.", "The f shell of La is empty in the free atom, so its count is mixed in from other states, and its weight in the filled states and at the Fermi level depends much on the projection."], "structure": {"cell": {"a": 4.545, "b": 11.585, "c": 6.727}, "sites": [["La", "4b", 0.25, 0.1653, 0], ["Ga", "4b", 0.25, 0.4284, 0.2063], ["Al", "4b", 0.25, 0.1335, 0.5029], ["Al", "4b", 0.25, 0.4305, 0.7981]], "relaxed_in": "r²SCAN", "starting_structure": "a calculated one from the Open Quantum Materials Database"}, "values": {"filled_shells": {"La 5d": {"electrons_per_atom": 2.4, "centre_eV": -1.89, "lower_mark_eV": -5.2, "upper_mark_eV": -0.5}, "La 4f": {"electrons_per_atom": 0.1, "centre_eV": -1.29, "lower_mark_eV": -4.0, "upper_mark_eV": -0.2}, "Ga 4s": {"electrons_per_atom": 1.1, "centre_eV": -5.91, "lower_mark_eV": -9.5, "upper_mark_eV": -2.2}, "Ga 4p": {"electrons_per_atom": 2.1, "centre_eV": -2.96, "lower_mark_eV": -8.4, "upper_mark_eV": -0.7}, "Al 3p": {"electrons_per_atom": 2.0, "centre_eV": -3.0, "lower_mark_eV": -8.6, "upper_mark_eV": -0.6}}, "states_at_the_fermi_level_per_eV_per_atom": 0.32, "mean_states_per_eV_per_atom_in_ranges_from_the_fermi_level": {"−1.5 to 0 eV": 0.6, "−0.3 to 0 eV": 0.34, "0 to 0.3 eV": 0.28, "0 to 1.5 eV": 0.39}, "shares_at_the_fermi_level_percent": {"La 5d": 37, "Al 3p": 34, "Ga 4p": 17, "La 4f": 5, "Ga 4s": 2, "the rest": 6}, "states_at_the_fermi_level_per_eV_per_atom_of_its_element": {"La 5d": 0.48, "La 4f": 0.07, "Ga 4s": 0.02, "Ga 4p": 0.21, "Al 3p": 0.22}}, "ground_state": {"method": "r²SCAN", "program": "our DFT code", "energy_above_hull_meV_per_atom": 33, "magnetic_order": "none"}, "notes_on_the_results": {"notes": ["Within 1.5 eV of the Fermi level the density of states, per eV and atom and averaged over about 0.1 eV, is highest (0.82) at −1.00 eV. It stays above half of that from −2.18 to −0.38 eV, which reaches beyond those 1.5 eV. Within 1.5 eV of the Fermi level it is lowest (0.21) at +0.50 eV."]}, "run_times": {"this_property": ["Our DFT code, r²SCAN single point with density of states (8 atoms, 288 k-points, 2,160-point k-mesh for the density of states): 45 s on 16 vCPUs (Intel Xeon)."]}}